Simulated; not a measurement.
{"formula": "Hf4InGeC2", "space_group": "P-6m2", "property": "Bader charges", "method": {"name": "r²SCAN, with Bader's analysis of the density", "program": "our DFT code", "known_error": "In our tests on over 100 crystals, our DFT code's and VASP's mean charges of an element differed by 0.01 e in the median, and by about 0.3 e at most, in perchlorates, where our DFT code's match a calculation with all the electrons."}, "notes": ["Sites are numbered by element in the order of the structure's list, and are given only where an element's atoms differ by 0.05 e or more.", "A Bader charge is not an oxidation state: in a salt it's usually smaller, and in an alloy it also counts how the atoms share the space.", "Our own script averages the atoms' charges, and gives any maximum of the density on a bond between two like atoms of a non-metal or metalloid to those atoms.", "Electrons between the atoms, as in an electride, count as an atom's unless the density has a maximum there.", "The values leave out spin–orbit coupling."], "values": {"mean_charges_e": {"Hf": 1.66, "In": -0.94, "Ge": -1.16, "C": -2.28}, "charges_of_unlike_sites_e": {"Hf1": 1.71, "Hf2": 1.62}, "mean_basin_volumes_Å3": {"Hf": 13.7, "In": 27.5, "Ge": 23.4, "C": 14.1}}, "structure": {"cell": {"a": 3.307, "c": 14.121}, "sites": [["Hf", "2g", 0, 0, 0.3494], ["Hf", "2h", "1/3", "2/3", 0.1752], ["In", "1a", 0, 0, 0], ["Ge", "1d", "1/3", "2/3", 0.5], ["C", "2i", "2/3", "1/3", 0.2614]], "relaxed_in": "r²SCAN", "starting_structure": "a calculated one from the Open Quantum Materials Database"}, "ground_state": {"method": "r²SCAN", "program": "our DFT code", "energy_above_hull_meV_per_atom": 32, "magnetic_order": "none"}, "run_times": {"this_property": ["Our DFT code, r²SCAN single point with Bader charges (8 atoms, 900 k-points): 39 s on 4 vCPUs (AMD EPYC)."]}}